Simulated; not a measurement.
{"formula": "TaNbO5", "space_group": "Cc", "property": "surface energy and band edges", "of": {"face": "(1 1 0)", "terminations": ["O, with half a plane of O at 0.21 Å, Nb at 1.40 Å and O at 2.19 Å beneath it as cut", "O, with O at 0.12 Å, Nb at 1.25 Å, half a plane of O at 1.87 Å and O at 2.36 Å beneath it as cut"]}, "method": {"name": "r²SCAN on a slab", "program": "dft"}, "notes": ["The cut isn't flat, but goes round some atoms.", "The cut breaks 10.6 Ta–O (1.93 to 2.00 Å) bonds per nm², for the two new faces together.", "The slab's two sides differ, so its energy and stress are their means, and any pair of numbers is in the order of the terminations.", "The slab is bare and stoichiometric. A learned potential (PET-OMat) chose its cut.", "The values leave out spin–orbit coupling.", "The remaining notes are on the crystal's structure and ground state.", "Another structure of this formula, one from our own calculations in space group P-1, lies 47 meV per atom below the crystal.", "In a wide-gap oxide of Ti, V, Nb, Ta, Mo or W, the gap in r²SCAN is typically 0 to 15% below the measured edge of absorption, by our tests."], "caution": "Some of these results are doubtful; see the notes after them.", "values": {"mean_surface_energy_J_per_m2": null, "ionisation_energy_eV": null, "electron_affinity_eV": null}, "structure": {"cell": {"a": 8.301, "b": 6.425, "c": 7.726, "beta": 117.77}, "sites": [["Ta", "4a", 0, 0.0145, 0], ["Nb", "4a", 0.0032, 0.4426, 0.3179], ["O", "4a", 0.0026, 0.0965, 0.2367], ["O", "4a", 0.0305, 0.2961, 0.9322], ["O", "4a", 0.2405, 0.4505, 0.3386], ["O", "4a", 0.2679, 0.0347, 0.6163], ["O", "4a", 0.4852, 0.2049, 0.0181]], "relaxed_in": "r²SCAN", "starting_structure": "a calculated one from the Alexandria database", "slab": {"atoms": 70, "thickness_A": 24.2, "surface_cell": {"a": 5.25, "b": 7.57, "gamma": 71.5}}}, "ground_state": {"method": "r²SCAN", "program": "dft", "energy_above_hull_meV_per_atom": 50, "magnetic_order": "none"}, "notes_on_the_results": {"notes": ["As cut, the slab has an electric field inside, from a polar cut or from charge that passes between its sides, and it wasn't relaxed. Another termination of this face needn't have one. Such a field tilts a slab's levels, and makes its energy depend on its thickness. So its figures are unreliable, and none is given as a value."], "on_the_method": {"known_error": "None applies, since it gives no value."}}, "run_times": {"this_property": ["The learned potential PET-OMat, first guess at the structure, which DFT may not use (14 atoms): 8 s on 4 vCPUs (AMD EPYC).", "The learned potential PET-OMat, screening and relaxations of candidate slabs, 5 runs (at most 128 atoms): from 2.7 min (1 face) to 11 min (14 faces) on 16 vCPUs (AMD EPYC), summing to 24 min.", "r²SCAN relaxation in a fixed cell, 6 runs (cell with vacuum): from 44 s (42 atoms, 9 k-points, 10 steps) to 1.7 min (42 atoms, 9 k-points, 8 steps) on 16 vCPUs (Intel Xeon), summing to 7.5 min.", "r²SCAN single point, 18 runs: from 10 s (28 atoms, 32 k-points) to 9.8 min (168 atoms, 36 k-points, cell with vacuum) on 16 vCPUs, summing to 36 min.", "r²SCAN single point, 6 runs: from 20 s (14 atoms, 4×4×4 k-mesh) to 58 s (56 atoms, 4 k-points, cell with vacuum) on 4 vCPUs (Intel Xeon), summing to 3.5 min.", "r²SCAN single point with band energies, 3 runs (bands at 20 k-points, cell with vacuum): from 80 s (70 atoms, 12 k-points) to 2.3 min (84 atoms, 9 k-points) on 16 vCPUs (Intel Xeon), summing to 5.3 min.", "r²SCAN single point with band energies, 2 runs (14 atoms, bands at 1 k-point): 20 s (32 k-points) and 22 s (45 k-points) on 4 vCPUs (Intel Xeon).", "HSE06 single point with band energies (14 atoms, 32 k-points, bands at 2 k-points): 21 s on 16 vCPUs (Intel Xeon).", "HSE06 single point, 2 runs (4 k-points, cell with vacuum): 64 s (42 atoms) and 87 s (56 atoms) on 16 vCPUs (Intel Xeon).", "Together these used 21 vCPU-hours.", "These runs were for 6 cuts of its faces together."]}}